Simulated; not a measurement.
{"formula": "Na3SrEu2Sb3", "space_group": "Amm2", "property": "magnetic ground state among collinear orders", "method": {"name": "r²SCAN+rVV10", "program": "dft", "known_error": "On compounds whose moments are Eu's in our tests, it told rightly whether a magnet has a net moment or is an antiferromagnet in 40 of 65, gave a net moment to 25 of the 51 antiferromagnets, and gave moments to all 6 that have no magnetic order. Its competing phases and elements may have used any of our builds. Put on one zero, their energies agreed within 0.13 meV per atom in nine of ten, but about one magnetic run in fifty ended in another state."}, "notes": ["The moments are spins alone, and a site's is that within a sphere whose radius is about 0.4 of its atom's shortest bond.", "A label such as Sb1 counts that element's sites, in the structure's order.", "The values with spin–orbit coupling rest on a further run, with no atom moved and the spins started along c. All the others leave it out.", "r²SCAN can make the volume of a compound of divalent Eu 5% too small."], "caution": "Some of these results are doubtful; see the notes after them.", "structure": {"cell": {"a": 4.808, "b": 14.127, "c": 8.09}, "sites": [["Na", "2a", 0, 0, 0], ["Na", "4d", 0, 0.1207, 0.3628], ["Sr", "2b", 0.5, 0, 0.6631], ["Eu", "4e", 0.5, 0.2088, 0.0351], ["Sb", "2b", 0.5, 0, 0.2379], ["Sb", "4d", 0, 0.1687, 0.744]], "relaxed_in": "r²SCAN+rVV10", "starting_structure": "a calculated one from the Open Quantum Materials Database"}, "values": {"magnetic_order": "ferromagnetic", "kind_of_order_is_decided_in_this_method": false, "net_moment_μB_per_formula_unit": 14.0, "magnetisation_T": 0.59, "site_moments_μB": {"Eu": 6.94, "Sb1": -0.04, "Sb2": -0.06}, "with_spin_orbit": {"sizes_of_spin_moments_μB": {"Eu": 6.91}, "net_spin_moment_μB_per_formula_unit": 13.95}, "without_it_on_the_same_k_points": {"sizes_of_spin_moments_μB": {"Eu": 6.94}, "net_spin_moment_μB_per_formula_unit": 14.0}, "list_of_orders": [{"order": "spins opposed in none of the Eu–Eu pairs at 4.21 Å, none at 4.81 Å and all at 5.90 Å", "energy_meV_per_magnetic_atom": -0.1}, {"order": "parallel spins", "energy_meV_per_magnetic_atom": 0}, {"order": "spins opposed in none of the Eu–Eu pairs at 4.21 Å, all at 4.81 Å and all at 5.90 Å", "energy_meV_per_magnetic_atom": 0.8}, {"order": "spins opposed in none of the Eu–Eu pairs at 4.21 Å, all at 4.81 Å and none at 5.90 Å", "energy_meV_per_magnetic_atom": 1.0}, {"order": "spins opposed in all of the Eu–Eu pairs at 4.21 Å, none at 4.81 Å and all at 5.90 Å", "energy_meV_per_magnetic_atom": 3.1}]}, "ground_state": {"method": "r²SCAN+rVV10", "program": "dft", "energy_above_hull_meV_per_atom": 1}, "notes_on_the_results": {"notes": ["By their coarse meshes of k-points, the list's energies can be several meV off.", "The magnetic order is undecided, since the lowest states are too close to rank with confidence. One of them has opposed spins and no net moment, and the values are for another.", "No state is clearly lower than this one, of those found from 12 collinear starts. The list's distances and energies, per Eu, are from rougher runs with fewer k-points, on the structure relaxed from parallel spins. With the full k-points, and relaxed only where that promised a gain, the best other state lies 0.2 meV per Eu lower. That is so slight that parallel spins are shown by convention. The list leaves out further states, from +1.8 up.", "It is a half-metal, with its gap in the minority spin. r²SCAN puts europium's filled 4f states too high, which often closes a gap, and then makes its magnetic order and spin polarisation unreliable. In that functional the crystal's electrons nearly fill whole bands, so the real one may well be a semiconductor.", "Spin–orbit coupling takes the ground state's density of states at the Fermi level from 0.01 to 0.08 per eV per atom.", "r²SCAN+rVV10 can choose the wrong magnetic order in a metal."]}}